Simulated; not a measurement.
{"formula": "La2Cu2Ge3", "space_group": "Cmcm", "property": "optical response and colour of a metal", "method": {"name": "r²SCAN", "program": "dft", "known_error": "In our tests on 21 metals, its reflectance near 633 nm missed the measured one by 4 percentage points in the median, but by 19 to 28 in copper, TiN and AuAl₂, and in an earlier test by 38 in VN."}, "notes": ["The spectrum is that of independent particles, without local fields or spin–orbit coupling. The free electrons' damping isn't calculated, but taken as 0.1 eV. The transitions between bands are smeared by 0.1 eV, and their lifetimes, which would smooth peaks and dips, are left out.", "A reflectance is a flat surface's at normal incidence, and the colour is that of its mirror reflection in daylight. They and ε are means over polarisations. The film is free-standing and has that mean ε, and the sunlight is AM1.5G. The sphere is far smaller than the wavelength, and a value for a range is a mean over photon energy.", "r²SCAN puts the filled d bands of Cu too high, so any transitions from them begin too low, in a true metal by some tenths of an eV. r²SCAN misplaces the f levels of La, so the transitions from or to them are unreliable.", "The lowest plasmon is taken as the first energy at which ε₁ rises through zero with an ε₂ under 2, or under 5 if that zero is sharp. The strongest peak of energy loss can lie far higher. Over 8 eV ε₁ often grazes zero, so the plasmon can be many eV wide, and another zero could have counted. Its energy hasn't been tested against measurement."], "structure": {"cell": {"a": 4.485, "b": 18.624, "c": 6.861}, "sites": [["La", "4c", 0, 0.0517, 0.25], ["La", "4c", 0, 0.8373, 0.25], ["Cu", "8f", 0, 0.3143, 0.5694], ["Ge", "4c", 0, 0.2221, 0.25], ["Ge", "8f", 0, 0.4375, 0.0676]], "relaxed_in": "r²SCAN", "starting_structure": "a calculated one from the Alexandria database"}, "values": {"unscreened_plasma_energy_of_free_electrons_eV": 2.37, "least_unscreened_plasma_energy_over_polarisations_eV": 1.45, "polarisation_of_plasmon_and_onset": "along a", "lowest_plasmon_eV": 14.37, "interband_onset_eV": null, "reflectance_percent": {"450 nm": 50, "550 nm": 51, "633 nm": 52, "650 nm": 52}, "permittivity_at_633_nm": {"ε1": 7.9, "ε2": 25}, "interband_ε2": {"0.5 eV": 43, "0.75 eV": 29, "1 eV": 20, "1.25 eV": 20, "1.5 eV": 21, "2 eV": 24, "3 eV": 16, "5 eV": 11}, "colour_CIELAB": {"L*": 77, "a*": 1, "b*": 1, "C*": 2}, "sunlight_absorbed_by_an_opaque_piece_percent": 49, "daylight_through_a_10_nm_film_percent": 21, "width_of_hyperbolic_range_eV": 0.0, "absorption_of_a_small_sphere_in_water_um2_per_um3": {"400 to 700 nm": 12, "700 to 1350 nm": 4.8}, "mean_interband_ε2_from_800_to_2500_nm": 25}, "ground_state": {"method": "r²SCAN", "program": "dft", "energy_above_hull_meV_per_atom": 59, "magnetic_order": "none"}, "notes_on_the_results": {"notes": ["The free electrons' plasma energy is 2.37 eV (2.7 along a, 1.4 along b and 2.7 along c). The plasmon is given for light polarised along a, where the crystal conducts best. That polarisation's ε₁ first rises through zero at 1.19 eV, but with an ε₂ of 18 that is too damped to count as a plasmon. The lowest zero that is sharp, or has little loss, is the plasmon at 14.37 eV.", "Up to 8 eV, the mean ε₂ of the transitions between bands has a local peak of 25 at 2.0 eV. For light polarised along a, the ε₂ of the transitions between bands is already over 1 at 0.3 eV, the lowest energy that is looked at, so no onset is given. A clear window, in which it stays under 1 just above the plasmon, is looked for only where the plasmon lies under 5 eV.", "At 633 nm, by axis, ε is 7.1 + 16i along a, 5.4 + 32i along b and 11 + 26i along c. Depending on the polarisation, it reflects 45% along a, 59% along b and 53% along c, a contrast of 14 points.", "The absorption of a small sphere of it in water has no strong, clear peak between 0.5 and 5 eV, but rises to 49 μm² per μm³ by 5 eV. The sphere's plasmon needs ε₁ near −3.5 and a small ε₂.", "From 3.79 eV to 4.84 eV, ε₁ is negative for one polarisation and positive for another, and that is the widest of several such stretches. But to count as hyperbolic it has to be larger in size than ε₂ in both, and no such range is 0.05 eV wide. Within that stretch it comes nearest at 4.20 eV, where ε is 1.1 + 11i along a, −1.8 + 11i along b and 0.99 + 12i along c."]}, "run_times": {"this_property": ["r²SCAN single point with independent-particle optics (14 atoms, 240 k-points, 120-point k-mesh for the optics, 233 bands, k·p interpolation between the k-points): 5.0 min on 4 vCPUs (Intel Xeon)."]}}